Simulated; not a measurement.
{"title": "On MnCl₂(10-14), one Mn atom takes 1 OH in exchange for the surface's halide", "sort": "ligand exchange", "process": "A model of a step in thermal atomic layer etching. Materials and reagents are varied systematically, so this pair needn't be a known or workable etch.", "surface": "MnCl₂(10-14). The reacting atom is one of the top Mn atoms, chosen for its low coordination. It starts with 5 Cl as neighbours, of which no Cl is terminal.", "notation": "Each energy is that of its equation's right side less the left, so it's negative where energy is released. What isn't in square brackets is a gas.", "series": [{"series": "On chlorides, heavier halides and chlorinated surfaces, a metal atom takes 1 OH in exchange for the surface's halide", "what_changes": "the surface", "here": "MnCl₂(10-14)"}, {"series": "On the (10-14) face of a dichloride of the CdCl₂ type, a metal atom takes 1 OH in exchange for the surface's halide", "what_changes": "the compound", "here": "MnCl₂"}, {"series": "On MnCl₂(10-14), one Mn atom takes 1 of an anionic ligand in exchange for the surface's halide", "what_changes": "the ligand", "here": "OH"}, {"series": "On MnCl₂(10-14), one Mn atom takes one OH after another", "what_changes": "their number", "here": 1}], "method": {"slab": "The slab was cut from the crystal, at r²SCAN+rVV10's lattice, as a stoichiometric and nonpolar one whose ending the learned potential PET-MAD chose. Both its sides were relaxed in r²SCAN+rVV10 before its lowest atoms were held. Its ions start in high spin, all parallel. The searches for lower electronic states keep that order, and no Hubbard U is used. For this record DFT relaxed all but the 18 held atoms of the slab's 72 (Mn₂₄Cl₄₈), in a periodic cell of 13.15 by 13.15 Å at 66° (1.58 nm²) that is 27.5 Å high.", "dft": "Plane-wave PAW DFT in our DFT code, with a cutoff of 570 eV (around which the plane waves fade out), the Γ point alone, Gaussian smearing of 0.02 eV and a dipole correction. Each gas is one molecule in a box, at the same cutoff. Structures were converged on r²SCAN+rVV10's own forces, to 0.03 eV/Å unless a doubt says otherwise, by our optimiser, in which a learned potential only chooses the next point. Each energy is then a single point with a search for lower electronic states, magnetic ones included. The values in HSE06-D3(BJ), rev-vdW-DF2, RPBE and ωB97M-V are such single points on r²SCAN+rVV10's structures, and not those methods' own minima or saddles. RPBE has no dispersion term, so can put a state that dispersion binds, as it does a large adsorbed molecule, far too high.", "search": "Each changed surface was searched with the potential PET-MAD-S 1.6, learned from r²SCAN without spin, with D3(BJ) added, in 144 to 480 relaxations from random starts, short hot dynamics, ligands placed anew and hops of anions. That potential was shown Mg in place of Mn. The lowest forms were then annealed and ranked again by a second learned potential, for further starts. Only forms in which every ligand is whole and bonded to the reacting atom, and no other metal atom has moved by over 1.6 Å, were counted. Those counts include a deeper search, from new starts and with more moves of anions, for the surface without its Mn atom and 2 Cl. The vacancy was also searched without the limit on moves, which gained 0.1 eV at most. Molecules' shapes and spins were searched with the learned potential OrbMol-v2. DFT relaxed the lowest one or few of each, and its own lowest is given. A lower form may exist.", "crystal": "The bulk crystal is MnCl₂ in the space group R-3m, relaxed in r²SCAN+rVV10, with a 7×7×7 mesh of k-points. It starts as a ferromagnet, and its largest moment in μB ends at 4.6 in HSE06-D3(BJ), 4.6 in RPBE, 4.5 in rev-vdW-DF2, 4.6 in r²SCAN+rVV10 and 4.6 in ωB97M-V."}, "known_errors": ["This sort missed our check against the temperatures at which chlorosilanes and TiCl₄ begin to etch fluoride powders, which tests only an order. Over 17 cases, the energy of an atom's whole removal from one flat face in r²SCAN+rVV10 put 28 of 38 like pairs (74%) in the measured order, where the mark was 75% and chance gives 50%. Those cases rest on seven slabs, and no other ligand or sort of surface was tested.", "A search with twice the effort and another seed led DFT to a form of one of the changed surfaces over 0.1 eV lower in 11 of 46 repeated cases (by up to 1.33 eV). Those repeats were made without any deeper search. On halides, slabs with 1.5 to 2.1 times the atoms changed 12 cases' energies by 0.076 eV on average (2.1% of their mean size), and by at most 0.22. VASP, on the same structures and where it found the same total moments, changed 26 cases' energies by 0.035 eV on average (1.3% of their mean size), and by at most 0.18. A finer k-mesh changed 24 cases' energies by 0.007 eV on average (0.2% of their mean size), and by at most 0.08.", "With two or more ligands on the atom, one search alone can miss a far lower form. ", "Molecules and crystals passed our check of the changes between like cases, against measured or tabulated enthalpies, which include the vibrations that these energies lack. r²SCAN+rVV10's mean errors, with their shares of the enthalpies' mean size, were 0.17 eV (5%) for 19 sublimations of halides, 0.10 eV (9%) for 13 gaseous dimers and adducts, 0.31 eV (33%) for 9 gas reactions that each exchange two to four F for Cl (half of it from InF₃ alone) and 0.33 eV (35%) for 4 reactions that form gaseous acetylacetonates. In the first two groups its values mostly lie above the enthalpies. On r²SCAN+rVV10's structures the four shares were 4, 8, 50 and 52% in HSE06-D3(BJ); 11, 10, 39 and 46% in rev-vdW-DF2; 43, 42, 41 and 53% in RPBE; 4, 5, 35 and 24% in ωB97M-V.", "Energies are electronic ones, extrapolated to no smearing, with no zero-point, thermal or entropy terms and no spin–orbit coupling. They hold for this slab and coverage, and the slab's size wasn't varied for this case.", "These are differences between minima. No barrier was calculated, nor any decomposition of the ligands, and each gas is the one written molecule, though some would condense or form larger ones."], "values": [{"quantity": "energy to take up the last ligand from its acid", "definition": "[the starting surface] + H₂O → [the surface with 1 OH on its Mn atom and 1 Cl fewer] + HCl", "eV": {"r²SCAN+rVV10": 0.34, "HSE06-D3(BJ)": 0.46, "rev-vdW-DF2": 0.36, "RPBE": 0.34, "ωB97M-V": 0.35}, "agreement": "The 4 methods with dispersion agree on the sign, and span 0.12 eV, or 35% of r²SCAN+rVV10's value. RPBE, without dispersion, has the same sign as r²SCAN+rVV10."}, {"quantity": "energy for the atom to leave with its ligands", "definition": "[the surface with 1 OH on its Mn atom and 1 Cl fewer] → [the surface without its Mn atom and 2 Cl] + MnCl(OH)", "eV": {"r²SCAN+rVV10": 3.35, "HSE06-D3(BJ)": 3.48, "rev-vdW-DF2": 2.72, "RPBE": 1.55, "ωB97M-V": 3.65}, "agreement": "The 4 methods with dispersion agree on the sign, and span 0.93 eV, or 28% of r²SCAN+rVV10's value. RPBE, without dispersion, has the same sign as r²SCAN+rVV10."}, {"quantity": "energy for the atom to leave as its plain halide", "definition": "[the starting surface] → [the surface without its Mn atom and 2 Cl] + MnCl₂", "eV": {"r²SCAN+rVV10": 2.81, "HSE06-D3(BJ)": 3.01, "rev-vdW-DF2": 2.31, "RPBE": 1.07, "ωB97M-V": 3.09}, "agreement": "The 4 methods with dispersion agree on the sign, and span 0.78 eV, or 28% of r²SCAN+rVV10's value. RPBE, without dispersion, has the same sign as r²SCAN+rVV10."}, {"quantity": "energy of the whole removal from this site", "definition": "[the starting surface] + H₂O → [the surface without its Mn atom and 2 Cl] + MnCl(OH) + HCl", "eV": {"r²SCAN+rVV10": 3.68, "HSE06-D3(BJ)": 3.94, "rev-vdW-DF2": 3.08, "RPBE": 1.89, "ωB97M-V": 3.99}, "agreement": "The 4 methods with dispersion agree on the sign, and span 0.91 eV, or 25% of r²SCAN+rVV10's value. RPBE, without dispersion, has the same sign as r²SCAN+rVV10."}, {"quantity": "energy of the whole removal from the bulk crystal", "definition": "[one Mn atom's share of the bulk crystal] + H₂O → MnCl(OH) + HCl", "eV": {"r²SCAN+rVV10": 3.16, "HSE06-D3(BJ)": 3.34, "rev-vdW-DF2": 2.67, "RPBE": 1.69, "ωB97M-V": 3.37}, "agreement": "The 4 methods with dispersion agree on the sign, and span 0.70 eV, or 22% of r²SCAN+rVV10's value. RPBE, without dispersion, has the same sign as r²SCAN+rVV10."}], "notes": ["With 1 OH, 1 OH lies under the surface, and no way there was calculated. So that state's energy isn't that of binding on top."], "states": {"about": "All of these are r²SCAN+rVV10's, unless a key names another method. An atom's number is its place in the cell, and a bonded neighbour is any atom within about 1.3 times the sum of the covalent radii. Atoms' moments are Hirshfeld's. A slab's gap and edges are those of the whole thin slab at its k-points, surface states and underside included, so they aren't the material's own. Where a molecule has no bound empty level, its LUMO is a state of its box. The dipole is the whole cell's, and is positive where its positive end is on top. Numbers differ from state to state. Positions are those of the reacting atom, its ligands and their bonded neighbours, or of the atoms around a vacancy, with the vacuum along +z.", "each": [{"state": "the starting surface", "formula": "Mn₂₄Cl₄₈", "bonded_neighbours_Å": {"Mn10": "Cl62 2.41, Cl61 2.41, Cl28 2.46, Cl59 2.59, Cl60 2.59"}, "bonds_that_tie_it_to_the_surface_Å": {"Mn10": [2.41, 2.41, 2.46, 2.59, 2.59]}, "bader_charges_e": {"Mn10": 1.41}, "moments_muB": {"cell": 120.0, "Mn10": 4.63, "sizes on the other Mn": "4.61 to 4.63"}, "gap_eV": {"r²SCAN+rVV10": 2.5, "HSE06-D3(BJ)": 4.2}, "band_edges_from_the_vacuum_eV": {"r²SCAN+rVV10": {"highest_filled": -6.2, "lowest_empty": -3.71}, "HSE06-D3(BJ)": {"highest_filled": -7.09, "lowest_empty": -2.89}}, "dipole_e_Å": 0.0, "positions_Å": "Mn10 12.88 0.41 13.81; Cl28 13.06 0.14 11.37; Cl59 15.41 -0.12 13.95; Cl60 12.34 -2.12 13.95; Cl61 13.61 2.65 14.31; Cl62 10.54 0.65 14.31"}, {"state": "the surface with 1 OH on its Mn atom and 1 Cl fewer", "formula": "Mn₂₄HOCl₄₇", "other_starts_relaxed_by_dft_lie_higher_by_eV": [0.17, 0.18], "bonded_neighbours_Å": {"Mn10": "O72 2.12, Cl60 2.42, Cl61 2.42, Cl59 2.58, Cl58 2.59"}, "bonds_that_tie_it_to_the_surface_Å": {"Mn10": [2.42, 2.42, 2.58, 2.59]}, "ligands'_bonds_to_metal_atoms_Å": ["OH: O72–Mn10 2.12, O72–Mn23 2.18, O72–Mn24 2.18"], "rise_from_its_starting_place_Å": -0.23, "bader_charges_e": {"Mn10": 1.44, "O72": -1.32, "sum over the ligands": -0.73}, "moments_muB": {"cell": 120.0, "Mn10": 4.64, "O72": 0.18, "sizes on the other Mn": "4.60 to 4.64"}, "gap_eV": {"r²SCAN+rVV10": 2.46, "HSE06-D3(BJ)": 4.17}, "band_edges_from_the_vacuum_eV": {"r²SCAN+rVV10": {"highest_filled": -6.19, "lowest_empty": -3.73}, "HSE06-D3(BJ)": {"highest_filled": -7.08, "lowest_empty": -2.91}}, "dipole_e_Å": -0.06, "positions_Å": "Mn10 12.89 0.40 13.58; Mn23 15.44 -0.34 11.44; Mn24 12.54 -2.24 11.44; Cl58 15.40 -0.09 13.94; Cl59 12.33 -2.10 13.94; Cl60 13.55 2.67 14.06; Cl61 10.54 0.70 14.06; O72 13.27 -0.19 11.57; H73 12.89 0.40 10.90"}, {"state": "H₂O", "formula": "H₂O", "bonded_neighbours_Å": {"H1": "O2 0.96"}, "bader_charges_e": {"H1": 0.57, "O2": -1.14}}, {"state": "HCl", "formula": "HCl", "bonded_neighbours_Å": {"H1": "Cl2 1.28"}, "bader_charges_e": {"H1": 0.29, "Cl2": -0.29}}, {"state": "the surface without its Mn atom and 2 Cl", "formula": "Mn₂₃Cl₄₆", "bonded_neighbours_Å": {"Cl27": "Mn22 2.41, Mn23 2.41", "Cl58": "Mn21 2.30, Mn22 2.53", "Cl59": "Mn14 2.30, Mn23 2.53", "Mn22": "Cl27 2.41, Cl58 2.53, Cl52 2.53, Cl57 2.61, Cl48 2.61, Cl46 2.66", "Mn23": "Cl27 2.41, Cl59 2.53, Cl52 2.53, Cl44 2.61, Cl55 2.61, Cl50 2.66", "Mn21": "Cl58 2.30, Cl63 2.35, Cl57 2.43, Cl56 2.44", "Mn14": "Cl59 2.30, Cl60 2.35, Cl44 2.43, Cl45 2.44"}, "moments_muB": {"cell": 115.0, "sizes on the other Mn": "4.60 to 4.63"}, "gap_eV": {"r²SCAN+rVV10": 2.47, "HSE06-D3(BJ)": 4.17}, "dipole_e_Å": 0.17, "positions_Å": "Mn14 9.83 -2.12 13.86; Mn21 16.43 2.19 13.86; Mn22 15.44 -0.28 11.58; Mn23 12.49 -2.21 11.58; Cl27 13.07 0.13 11.41; Cl58 15.49 0.10 14.08; Cl59 12.12 -2.10 14.08"}, {"state": "MnCl(OH)", "formula": "MnHOCl", "bonded_neighbours_Å": {"Mn1": "O3 1.81, Cl2 2.17"}, "bader_charges_e": {"Mn1": 1.34, "Cl2": -0.68, "O3": -1.24}, "moments_muB": {"molecule": 5.0, "Mn1": 4.74, "O3": 0.13, "Cl2": 0.11}, "homo_lumo_gap_eV": {"r²SCAN+rVV10": 3.45, "HSE06-D3(BJ)": 4.61}, "positions_Å": "Mn1 7.98 7.95 8.77; Cl2 8.65 8.97 10.57; O3 7.39 6.99 7.36; H4 7.35 7.23 6.43"}, {"state": "MnCl₂", "formula": "MnCl₂", "bonded_neighbours_Å": {"Mn1": "Cl2 2.16, Cl3 2.16"}, "bader_charges_e": {"Mn1": 1.31, "Cl3": -0.66}, "moments_muB": {"molecule": 5.0, "Mn1": 4.75, "Cl2": 0.13, "Cl3": 0.13}}]}, "run_times": ["r²SCAN+rVV10 relaxation in our DFT code, with the learned potential PET-MAD choosing the steps, 6 runs (69 to 73 atoms): 179 to 478 s each on 16 vCPUs (AMD EPYC, Intel Xeon).", "r²SCAN+rVV10 single point in our DFT code, with a search for lower electronic states, 6 runs (69 to 73 atoms): 123 to 534 s each on 16 vCPUs (AMD EPYC, Intel Xeon, Intel Xeon Platinum 8259CL).", "search for low forms with the learned potential PET-MAD and D3(BJ), 5 runs (69 to 73 atoms): 514 to 1,474 s each on 16 vCPUs (AMD EPYC, Intel Xeon).", "search for low forms with the learned potential PET-MAD and D3(BJ) (72 atoms): 858 s on 32 vCPUs (AMD EPYC).", "rev-vdW-DF2 single point in our DFT code, with a search for lower electronic states, 4 runs (69 to 73 atoms): 45 to 147 s each on 16 vCPUs (AMD EPYC, Intel Xeon).", "RPBE single point in our DFT code, with a search for lower electronic states, 4 runs (69 to 73 atoms): 33 to 138 s each on 16 vCPUs (AMD EPYC, Intel Xeon).", "HSE06-D3(BJ) single point in our DFT code, with a search for lower electronic states, 3 runs (69 to 72 atoms): 20 to 24 s each on one H200.", "ωB97M-V single point in our DFT code, with a search for lower electronic states, 2 runs (69 to 72 atoms): 53 to 66 s each on one H200.", "anneals by molecular dynamics, and relaxations with a learned potential, and not DFT, 3 runs (69 to 73 atoms): 52 to 120 s each on one shared H100.", "HSE06-D3(BJ) single point in our DFT code, with a search for lower electronic states (73 atoms): 22 s on one H100.", "ωB97M-V single point in our DFT code, with a search for lower electronic states, 2 runs (69 to 73 atoms): 57 to 72 s each on one H100.", "search for a molecule's low forms with the learned potential OrbMol-v2, 4 runs (2 to 4 atoms): 8 to 31 s each on 8 vCPUs (AMD EPYC).", "r²SCAN+rVV10 relaxation of a molecule in our DFT code, with the learned potential OrbMol-v2 choosing the steps, 4 runs (2 to 4 atoms): 13 to 139 s each on 16 vCPUs (AMD EPYC, Intel Xeon).", "r²SCAN+rVV10 single point of a molecule in our DFT code, with a search for lower electronic states, 4 runs (2 to 4 atoms): 32 to 149 s each on 8 vCPUs (AMD EPYC, Intel Xeon).", "rev-vdW-DF2 single point of a molecule in our DFT code, with a search for lower electronic states, 4 runs (2 to 4 atoms): 18 to 49 s each on 8 vCPUs (AMD EPYC).", "RPBE single point of a molecule in our DFT code, with a search for lower electronic states, 4 runs (2 to 4 atoms): 9 to 56 s each on 8 vCPUs (AMD EPYC, Intel Xeon).", "HSE06-D3(BJ) single point of a molecule in our DFT code, with a search for lower electronic states, 2 runs (2 to 3 atoms): 17 to 20 s each on 8 vCPUs (AMD EPYC).", "ωB97M-V single point of a molecule in our DFT code, with a search for lower electronic states, 2 runs (2 to 3 atoms): 60 to 66 s each on 8 vCPUs (AMD EPYC).", "HSE06-D3(BJ) single point of a molecule in our DFT code, with a search for lower electronic states (4 atoms): 16 s on one H100.", "ωB97M-V single point of a molecule in our DFT code, with a search for lower electronic states (4 atoms): 20 s on one H100.", "HSE06-D3(BJ) single point of a molecule in our DFT code, with a search for lower electronic states (3 atoms): 15 s on one H200.", "ωB97M-V single point of a molecule in our DFT code, with a search for lower electronic states (3 atoms): 23 s on one H200.", "r²SCAN+rVV10 single point of the bulk crystal in our DFT code, with a search for lower electronic states (3 atoms): 7 s on 16 vCPUs (AMD EPYC).", "rev-vdW-DF2 single point of the bulk crystal in our DFT code, with a search for lower electronic states (3 atoms): 6 s on 16 vCPUs (AMD EPYC).", "RPBE single point of the bulk crystal in our DFT code, with a search for lower electronic states (3 atoms): 6 s on 16 vCPUs (AMD EPYC).", "HSE06-D3(BJ) single point of the bulk crystal in our DFT code, with a search for lower electronic states (3 atoms): 14 s on one H100.", "ωB97M-V single point of the bulk crystal in our DFT code, with a search for lower electronic states (3 atoms): 23 s on one H200."]}